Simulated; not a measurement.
{"formula": "MgZnTe2", "space_group": "P-4m2", "property": "Seebeck coefficient against doping and temperature", "of": {"carriers": "electrons"}, "method": {"name": "Boltzmann equation at a constant relaxation time, on r²SCAN's bands with spin–orbit coupling and without rVV10", "program": "The DFT code and BoltzTraP2 26.3.1", "known_error": "In our only tests with gaps over 1 eV in r²SCAN, on three oxides and TiCoSb, whose gaps reach 2.2 eV, it fell short of all 14 measured coefficients, typically by a third."}, "notes": ["BoltzTraP2 interpolated the bands from 166 k-points that symmetry leaves distinct, and misses further points near the edges by about 1 meV.", "Each mass is that of one parabolic band with as many electrons and the same conductivity or Seebeck coefficient.", "The values without an axis are for grains of all orientations side by side.", "While one sign of carrier conducts, the coefficient depends on how the relaxation time changes with energy, and not on its length. The second set of values has scattering in proportion to the density of states, which in doped crystals missed measurements by more, nearly always falling short, and sometimes had the wrong sign.", "Doping only moves the Fermi level in the static crystal's bands, which is crude at 10²¹ per cm³. Phonon drag and polarons are left out, and whether the crystal can be so doped or so heated isn't calculated.", "The remaining notes are on the crystal's structure and ground state.", "The gap in r²SCAN+rVV10 is typically 20 to 30% too narrow, by our tests.", "With spin–orbit coupling a gap in r²SCAN+rVV10 is usually too narrow, so it needn't be nearer the real one than the gap without."], "caution": "Some of these results are doubtful; see the notes after them.", "structure": {"cell": {"a": 4.409, "c": 6.319}, "sites": [["Mg", "1a", 0, 0, 0], ["Zn", "1c", 0.5, 0.5, 0.5], ["Te", "2g", 0, 0.5, 0.2651]], "relaxed_in": "r²SCAN+rVV10", "starting_structure": "a calculated one, made by putting other elements into a structure from the Materials Project or the Crystallography Open Database and relaxing it with the learned potential PET-OMat"}, "values": {"net_doping_per_cm3": [1e+18, 1e+19, 1e+20, 1e+21], "seebeck_coefficient_microvolt_per_K": {"300 K": [-267, -106, -61, null], "600 K": [-384, -209, -112, null], "900 K": [-479, -294, -159, null]}, "seebeck_coefficient_with_scattering_by_density_of_states_microvolt_per_K": {"300 K": [-214, -60, -11, null], "600 K": [-299, -116, -18, null], "900 K": [-361, -172, -41, null]}, "seebeck_coefficient_by_axis_microvolt_per_K": {"a": {"300 K": [-268, -107, -61, null], "600 K": [-384, -209, -112, null], "900 K": [-480, -295, -160, null]}, "c": {"300 K": [-267, -106, -61, null], "600 K": [-383, -208, -110, null], "900 K": [-477, -292, -155, null]}}, "conductivity_over_relaxation_time_1e18_per_ohm_m_s": {"300 K": [0.16, 1.5, 11, null], "600 K": [0.14, 1.3, 11, null], "900 K": [0.12, 1.2, 10, null]}, "conductivity_over_relaxation_time_by_axis_1e18_per_ohm_m_s": {"a": {"300 K": [0.17, 1.6, 12, null], "600 K": [0.15, 1.4, 11, null], "900 K": [0.13, 1.3, 11, null]}, "c": {"300 K": [0.14, 1.3, 9.6, null], "600 K": [0.12, 1.2, 9.2, null], "900 K": [0.11, 1.0, 8.5, null]}}, "fermi_level_above_the_conduction_band_bottom_eV": {"300 K": [-0.01, 0.09, 0.29, null], "600 K": [-0.09, 0.05, 0.27, null], "900 K": [-0.2, -0.01, 0.23, null]}, "conductivity_mass_in_electron_masses": {"300 K": [0.18, 0.19, 0.25, null], "600 K": [0.2, 0.21, 0.26, null], "900 K": [0.23, 0.24, 0.28, null]}, "seebeck_mass_in_electron_masses": {"300 K": [0.17, 0.18, 0.45, null], "600 K": [0.21, 0.24, 0.44, null], "900 K": [0.3, 0.32, 0.48, null]}, "highest_power_factor_over_relaxation_time_1e10_W_per_m_K2_s": {"300 K": 4.1, "600 K": 15, "900 K": 36}, "doping_at_that_power_factor_per_cm3": {"300 K": 1e+20, "600 K": 5e+20, "900 K": 5e+20}, "seebeck_coefficient_at_that_power_factor_microvolt_per_K": {"300 K": -56, "600 K": -62, "900 K": -93}, "with_a_coefficient_of_at_least_100_microvolt_per_K": {"highest_power_factor_over_relaxation_time_1e10_W_per_m_K2_s": {"300 K": 1.7, "600 K": 14, "900 K": 34}, "doping_at_that_power_factor_per_cm3": {"300 K": 8e+18, "600 K": 1e+20, "900 K": 4e+20}, "seebeck_coefficient_at_that_power_factor_microvolt_per_K": {"300 K": -116, "600 K": -100, "900 K": -101}}, "gap_of_these_bands_eV": 1.89}, "ground_state": {"method": "r²SCAN+rVV10", "program": "dft", "energy_above_hull_meV_per_atom": 21, "magnetic_order": "none"}, "notes_on_the_results": {"notes": ["The bands have a gap of 1.89 eV, against a gap of 2.15 eV without spin–orbit coupling.", "Within 0.3 eV of their bottom, the conduction bands have minima at Γ (one valley) and at R (2 valleys, 0.20 eV higher). Valleys with a barrier of under 15 meV between them count as one.", "A null Seebeck coefficient at one doping is where the Fermi level would lie over 0.5 eV beyond the gap, which wasn't calculated.", "The highest power factor is sought among the dopings of 10¹⁷ to 10²¹ per cm³ that give the coefficient the carriers' own sign, and leave the Fermi level within 0.5 eV of the gap. At 600 and 900 K it is still rising at one of those limits. At 300, 600 and 900 K its coefficient is under 100 μV/K in size, so the carriers' own conduction of heat would leave a poor thermoelectric.", "The remaining notes are on the crystal's structure and ground state.", "Another structure of this formula, one from Alexandria in space group I-42d, lies 6 meV per atom below the crystal."]}, "run_times": {"this_property": ["r²SCAN single point, 2 runs (4 atoms): 5 s (72 k-points) and 7 s (294 k-points) on 4 vCPUs (AMD EPYC).", "r²SCAN single point with band energies, 2 runs (4 atoms, 72 k-points): 5 s (bands at 10 k-points) and 9 s (bands at 63 k-points) on 4 vCPUs (AMD EPYC).", "r²SCAN+SOC single point with band energies, 3 runs (4 atoms, 72 k-points): from 9 s (bands at 8 k-points) to 23 s (bands at 56 k-points) on 4 vCPUs (AMD EPYC), summing to 49 s.", "r²SCAN+SOC single point with band energies (4 atoms, 72 k-points, bands at 90 k-points): 12 s on 16 vCPUs (AMD EPYC).", "BoltzTraP2, band interpolation and Boltzmann transport (4 atoms, 12 bands, 166 irreducible k-points): 11 s on 4 vCPUs (AMD EPYC).", "BoltzTraP2, band interpolation and search for valleys (4 atoms, 12 bands, 166 irreducible k-points): 10 s on 4 vCPUs (AMD EPYC).", "Together these used 9.6 vCPU-minutes."]}}